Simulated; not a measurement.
{"formula": "AcSbO2Se", "space_group": "Cmcm", "property": "relaxed structure and formation energy", "method": {"name": "r²SCAN", "program": "our DFT code", "known_error": "On oxides and halides in our tests, it missed measured formation enthalpies by 0.07 eV per atom and volumes by 1% on average."}, "notes": ["A learned potential took the relaxation's first steps, and DFT finished it. No distortion of lower symmetry was looked for, except any that an order of spins or orbitals brings, so the crystal may be unstable against one.", "The values with spin–orbit coupling rest on a further run, with no atom moved. All the others leave it out. In our tests on six compounds, our DFT code and VASP differed by 0.01 eV per atom on average in the coupling's effect on the formation energy.", "The hull is built from a list of measured and predicted phases of these elements, in the same method. Most of those were relaxed by a learned potential and then loosely by DFT, which in a few left the potential's cell as it was.", "The formation energy is relative to fcc Ac, rhombohedral Sb, O₂ molecules and trigonal Se.", "Our list of phases has no other structure of this formula, so none was compared.", "Actinium has no stable isotope, so this crystal is radioactive.", "The gap in r²SCAN is typically 20 to 30% too narrow, by our tests."], "values": {"formation_energy_eV_per_atom": -2.265, "energy_above_hull_meV_per_atom": 0, "cohesive_energy_eV_per_atom": 5.12, "band_gap_eV": 2.65, "gap_is_direct": false, "least_direct_gap_eV": 2.75, "density_g_per_cm3": 7.71, "volume_Å3_per_atom": 19.81, "magnetic_order": "none", "formation_energy_with_spin_orbit_eV_per_atom": -2.254, "band_gap_with_spin_orbit_eV": 2.57, "least_direct_gap_with_spin_orbit_eV": 2.65, "dimensions_of_bonding": 3, "is_polar": false, "nearest_neighbours_Å": {"Sb–O": 2.13, "Ac–O": 2.64, "Ac–Se": 3.15}, "neighbours": {"Ac": "4 O at 2.64 Å and 4 Se (2 at 3.15 and 2 at 3.24 Å) [AcO₄Se₄ square antiprism]", "Sb": "4 O at 2.13 Å [SbO₄, all to one side, with angles of 75, 82 and 126°]", "O": "2 Sb at 2.13 Å (105° apart) and 2 Ac at 2.64 Å", "Se": "4 Ac (2 at 3.15 and 2 at 3.24 Å)"}, "shortest_distances_of_other_pairs_Å": {"Sb–Sb": 3.38, "Ac–Sb": 3.68}, "lowest_mixture_of_other_formulas": [{"formula": "Ac3Sb5O12", "space_group": "I-43m", "share_of_atoms": 0.444, "formation_energy_eV_per_atom": -2.345, "structure_is_by_analogy": true}, {"formula": "AcSbOSe2", "space_group": "P4/nmm", "share_of_atoms": 0.444, "formation_energy_eV_per_atom": -1.833, "structure_is_from": "Alexandria"}, {"formula": "Ac2O2Se", "space_group": "I4/mmm", "share_of_atoms": 0.111, "formation_energy_eV_per_atom": -3.364, "structure_is_from": "our own calculations"}], "energy_above_that_mixture_meV_per_atom": -34}, "structure": {"cell": {"a": 5.698, "b": 12.5, "c": 5.562}, "sites": [["Ac", "4c", 0, 0.129, 0.25], ["Sb", "4c", 0, 0.4232, 0.25], ["O", "8e", 0.2735, 0, 0], ["Se", "4c", 0, 0.7532, 0.25]], "relaxed_in": "r²SCAN", "before_relaxation": {"source": "a calculated one from the Alexandria database", "space_group": "Cmcm", "cell": {"a": 5.703, "b": 12.567, "c": 5.593}, "sites": [["Ac", "4c", 0, 0.1273, 0.25], ["Sb", "4c", 0, 0.4213, 0.25], ["O", "8e", 0.2701, 0, 0], ["Se", "4c", 0, 0.7532, 0.25]]}}, "notes_on_the_results": {"notes": ["Through its 4 O and 4 Se, Ac shares edges with 6 Ac and 2 Sb, and corners with 4 Ac and 4 Sb. Through its 4 O, Sb shares edges with 2 Ac and 2 Sb, and corners with 4 Ac.", "No moments survive from a start with parallel spins.", "The band gap is indirect, from a point near k = (0.25, 0, 0.15) to the zone-boundary point k = (0, 1, 0). The least direct gap lies at the zone-boundary point k = (0, 1, 0). Here k is in the reciprocal axes of the conventional cell."]}, "run_times": {"relaxation_and_ground_state": ["The learned potential PET-MAD, first guess at the structure, which DFT may not use (10 atoms): 11 s on 4 vCPUs (AMD EPYC).", "Our DFT code, r²SCAN single point, 3 runs (10 atoms): from 5 s (36 k-points) to 21 s (48 k-points, spin-polarised) on 4 vCPUs (AMD EPYC), summing to 42 s.", "Our DFT code, r²SCAN relaxation (10 atoms, 48 k-points, 6 steps): 39 s on 4 vCPUs (AMD EPYC).", "Our DFT code, r²SCAN single point with band energies, 4 runs (10 atoms, 48 k-points): from 9 s (bands at 15 k-points) to 15 s (bands at 59 k-points) on 4 vCPUs (AMD EPYC), summing to 47 s.", "Our DFT code, r²SCAN+SOC single point with band energies (10 atoms, 36 k-points, bands at 12 k-points): 39 s on 16 vCPUs (Intel Xeon).", "Together these used 20 vCPU-minutes."]}}